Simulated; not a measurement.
{"formula": "KInSe2", "space_group": "C2/c", "property": "relaxed structure and ground state", "method": {"name": "HSE06", "program": "VASP 6.6.1", "in_general": "The crystal is relaxed with density functional theory in VASP, a plane-wave PAW code, using HSE06, a hybrid functional with a quarter of exact exchange at short range, with spin. DFT starts from a learned potential's guess (PET-MAD or PET-OMat) where that lies near the starting structure, and from the starting structure too where the guess goes far. A few collinear magnetic orders are tried wherever a moment survives, and the relaxation keeps the starting symmetry unless such an order lowers it. All this is at 0 K, for perfectly ordered crystals, without zero-point energy, spin–orbit coupling, a Hubbard U or long-range dispersion forces. VASP gives the energies, forces and stresses, and our own optimiser moves the atoms and the cell, with the stress corrected for the finite cutoff."}, "values": {"volume_Å3_per_atom": 32.51, "density_g_per_cm3": 3.98, "formation_energy_eV_per_atom": -1.053, "magnetic_order": "none"}, "structure": {"cell": {"a": 11.563, "b": 11.569, "c": 15.818, "beta": 100.44}, "sites": [["K", "8f", 0.0342, 0.1868, 0.3856], ["K", "8f", 0.217, 0.4382, 0.1201], ["In", "8f", 0.1011, 0.1893, 0.6564], ["In", "8f", 0.1469, 0.4373, 0.8437], ["Se", "4e", 0, 0.4251, 0.25], ["Se", "4e", 0, 0.948, 0.25], ["Se", "8f", 0.0469, 0.3147, 0.9461], ["Se", "8f", 0.2026, 0.0636, 0.5556], ["Se", "8f", 0.2383, 0.1874, 0.249]], "relaxed_in": "HSE06", "starting_structure": "a measured one from the Crystallography Open Database", "before_relaxation": {"space_group": "C2/c", "cell": {"a": 11.414, "b": 11.41, "c": 15.586, "beta": 100.6}, "sites": [["K", "8f", 0.0329, 0.1867, 0.3866], ["K", "8f", 0.2174, 0.4385, 0.1175], ["In", "8f", 0.1005, 0.1884, 0.656], ["In", "8f", 0.1477, 0.4368, 0.8438], ["Se", "4e", 0, 0.425, 0.25], ["Se", "4e", 0, 0.9499, 0.25], ["Se", "8f", 0.0493, 0.3126, 0.9466], ["Se", "8f", 0.2007, 0.0619, 0.5547], ["Se", "8f", 0.2372, 0.1881, 0.2497]]}}, "measured": ["Measured at an unlisted temperature: a = 11.414 Å, b = 11.410 Å, c = 15.586 Å and β = 100.60° (Hua Hsueh Hsueh Pao 58, 1005, 2000; COD 1526917). The relaxed volume is 4.3% larger. In the measured cell, the relaxed fractional coordinates put every atom within 0.05 Å of its measured place."], "notes_on_the_results": {"notes": ["Relaxed KInSe₂: space group C2/c, 32 atoms in the primitive cell, 32.51 Å³ per atom, 3.98 g/cm³", "Neighbours: K1 has 6 Se at 3.33 to 3.48 Å [distorted KSe₆ trigonal prism]. K2 has 6 Se at 3.39 to 3.54 Å [distorted KSe₆ trigonal prism; 2 more Se at 4.17 to 4.26 Å]. In1 and In2 have 4 Se at 2.58 to 2.59 Å [InSe₄ tetrahedron, angles 105 to 113°]. Se1, Se2 and Se5 have 2 In at 2.59 Å (104° apart) and 4 K at 3.47 to 3.54 Å. Se3 and Se4 have 2 In at 2.58 to 2.59 Å (104 to 105° apart) and 2 K at 3.33 to 3.41 Å.", "Formation energy: −1.053 eV per atom, from bcc K (space group Im-3m), tetragonal In (space group I4/mmm) and trigonal Se (space group P3_121).", "Magnetism: no moments.", "r²SCAN had relaxed the crystal to 32.17 Å³ per atom.", "Band gap (HSE06): no result, since the search for the band edges couldn't be completed."]}, "run_times": {"this_calculation": ["The learned potential PET-MAD, first guess at the structure, which DFT may not use (32 atoms): 15 s on 4 vCPUs (AMD EPYC).", "The learned potential PET-OMat, finite-difference Hessian to precondition DFT's relaxation, 2 runs (32 atoms): 13 to 14 s each on 4 vCPUs (AMD EPYC).", "Our DFT code, r²SCAN relaxation (32 atoms, 24 k-points, 8 steps): 41 s on 16 vCPUs (AMD EPYC).", "Our DFT code, r²SCAN relaxation (32 atoms, 2 k-points, 5 steps): 32 s on 4 vCPUs (AMD EPYC)."]}}